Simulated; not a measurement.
{"formula": "Zr2Pd9Te", "space_group": "P4/mmm", "property": "electric field gradients and quadrupole couplings", "method": {"name": "r²SCAN", "program": "our DFT code", "known_error": "In our tests on 74 crystals, 83 quadrupole couplings of various elements lay typically 10% from the measured ones, and within 25% four times in five, though small ones can be far off."}, "notes": ["The gradients are for atoms at rest. Vzz is the tensor's principal value of largest size. A coupling is the size of eQVzz/h, for the isotope's tabulated quadrupole moment Q (Stone, IAEA, INDC(NDS)-0833, 2021). A site's number counts its element's sites in the structure's order.", "Spin–orbit coupling is left out, which can move the gradients at and beside Te. In our tests it moved some heavy elements' by next to nothing, and Bi's in Bi₂Se₃ by over half."], "caution": "Some of these results are doubtful; see the notes after them.", "values": {"sites": {"Zr": {"Vzz_1e21_V_per_m2": -0.16, "asymmetry": 0.0, "isotope": "91Zr", "quadrupole_coupling_size_MHz": 0.676, "highest_NQR_line_MHz": 0.203}, "Pd1": {"Vzz_1e21_V_per_m2": -7.24, "asymmetry": 0.0, "Vzz_axis": "along c", "isotope": "105Pd", "quadrupole_coupling_size_MHz": 115, "highest_NQR_line_MHz": 34.6}, "Pd2": {"Vzz_1e21_V_per_m2": -9.22, "asymmetry": 0.37, "Vzz_axis": "at right angles to c", "isotope": "105Pd", "quadrupole_coupling_size_MHz": 147, "highest_NQR_line_MHz": 43.1}, "Pd3": {"Vzz_1e21_V_per_m2": -10.1, "asymmetry": 0.0, "Vzz_axis": "along c", "isotope": "105Pd", "quadrupole_coupling_size_MHz": 162, "highest_NQR_line_MHz": 48.5}, "Pd4": {"Vzz_1e21_V_per_m2": -8.96, "asymmetry": 0.17, "Vzz_axis": "at right angles to c", "isotope": "105Pd", "quadrupole_coupling_size_MHz": 143, "highest_NQR_line_MHz": 42.7}, "Te": {"Vzz_1e21_V_per_m2": null}}}, "structure": {"cell": {"a": 4.008, "c": 12.198}, "sites": [["Zr", "2g", 0, 0, 0.3346], ["Pd", "1c", 0.5, 0.5, 0], ["Pd", "2e", 0, 0.5, 0.5], ["Pd", "2h", 0.5, 0.5, 0.3384], ["Pd", "4i", 0, 0.5, 0.1779], ["Te", "1a", 0, 0, 0]], "relaxed_in": "r²SCAN", "starting_structure": "a calculated one from the Alexandria database"}, "ground_state": {"method": "r²SCAN", "program": "our DFT code", "energy_above_hull_meV_per_atom": 29, "magnetic_order": "none"}, "notes_on_the_results": {"notes": ["In 10²¹ V/m², Vzz comes out as −1.53 (asymmetry 0.00) at Te. That isn't given as a value, since it changes much with the k-points.", "By Löwdin's projections, Pd2's d orbitals hold 9.30 electrons, and dxy + dx²−y² − (dxz + dyz)/2 − dz² is −0.05, with z along the axis of Vzz; Pd3's d orbitals hold 9.30 electrons, and dxy + dx²−y² − (dxz + dyz)/2 − dz² is −0.07, with z along the axis of Vzz; Pd4's d orbitals hold 9.35 electrons, and dxy + dx²−y² − (dxz + dyz)/2 − dz² is −0.06, with z along the axis of Vzz. These counts move charge from anions to cations, so they compare only between sites with like neighbours, and to about 0.03 electron. A positive imbalance makes Vzz more positive, but uneven p orbitals, which aren't counted, often outweigh it.", "The gradient at Pd1, Pd2, Pd3 and Pd4 is what is left of large parts that cancel. In our repeats of gradients over 0.3 × 10²¹ V/m² that passed our other checks, our DFT code's and VASP's sizes differed by over a quarter at 3 of 36 sites of Pd and 12 of 55 of Pt.", "At Zr, a coarser mesh of k-points may change the gradient by up to a quarter, or by 0.04 × 10²¹ V/m² where it is small."]}, "run_times": {"this_property": ["Our DFT code, r²SCAN single point with electric field gradients (12 atoms, 968 k-points): 15 s on 16 vCPUs (Intel Xeon).", "Our DFT code, r²SCAN single point with electric field gradients (12 atoms, 432 k-points): 40 s on 4 vCPUs (Intel Xeon).", "Our DFT code, r²SCAN single point (12 atoms, 432 k-points): 56 s on 4 vCPUs (Intel Xeon).", "Together these used 10 vCPU-minutes."]}}